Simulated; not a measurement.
{"material": "amorphous SiO₂/largely crystalline HfO₂ with an oxide layer of 75% Nb and 25% Al", "family": "dipole layers between amorphous silica and largely crystalline hafnia", "design": {"dopant": "Nb", "codopant": "Al", "share": 25}, "added_cations_1e14_per_cm2": {"Al": 1.81, "Nb": 5.44}, "method": "Learned potentials made this structure. NEP89 quenched the two films, and PET-MAD relaxed them, and then, with every mass set to 25 u, melted the middle of the stack at 5000 K, held it at 3200 K for 4.5 ps, cooled it to 1400 K in 9 ps and then to 100 K, and relaxed it. r²SCAN at 500 eV (PAW, Γ point, dipole correction) then relaxed it for up to 12 steps, towards 0.12 eV/Å. Atoms tagged 0 stayed where the potentials put them, and those tagged 2 moved as one body. The undoped stacks' and crystalline oxides' values were calculated beforehand in the DFT code, with the same PAW files. A threshold shift is the vacuum step of a blank, which is the same stack with a layer of HfO₂, less this stack's.", "check_against_measurements": "This method missed its check: for six elements, differences between mean shifts were 0.32 V off, where 0.25 was allowed and predicting no change gives 0.44. That supports a large change's direction, and not its size. The other quantities are unchecked. Measured with Al alone, in other stacks: +40 mV for each 10¹⁴/cm² (Suarez-Segovia et al., IEEE Electron Device Letters), and +0.12 V for 0.56 nm of its oxide (Zheng et al., IEEE Transactions on Electron Devices, 2022). No measured shift was compared for Nb.", "limits": "There is no silicon channel, gate metal or fixed charge, and the layer was put at the interface by hand. The potentials have no explicit long-range electrostatics. PET-MAD's energies favour large dipoles more than r²SCAN's do, so it probably exaggerates differences between layers. The slab's free faces can set its gap. The melt's height is fixed by an assumed volume for each oxide, which the added thickness mostly repeats.", "note": "This is one small glass. Its step scatters from glass to glass by 0.6 to 1.2 V, depending on the layer, so only the mean of many is a prediction. A state's shares are as the DFT code divides it among the atoms, and another division would give other shares.", "zero_of_the_shifts": "The blank only adds HfO₂ to HfO₂, which should shift nothing, yet its vacuum step lies 0.26 ± 0.05 V from that of the stack with no layer, for an unknown cause. So the zero of these shifts is unsure by about that much, and those from the blank were mostly more negative than the measured ones. This layer's mean shift is negative from the blank and positive from the stack with no layer, so the calculation doesn't show which way it moves a threshold.", "threshold_shift_of_all_cells_V": {"mean": -0.023, "standard_error": 0.067, "cells": 127, "mean_from_the_stack_with_no_layer": 0.238}, "r2SCAN": {"vacuum_step_hafnia_less_silica_eV": -1.906, "slab_gap_eV": 2.843, "highest_filled_state_shares": {"O": 0.95, "Si": 0.03, "Hf": 0.0, "Nb": 0.01, "Al": 0.0}, "lowest_empty_state_shares": {"O": 0.3, "Si": 0.0, "Hf": 0.04, "Nb": 0.66, "Al": 0.0}, "threshold_shift_V": 0.537, "largest_force_left_eV_per_angstrom": 0.091, "dopants": {"Al": {"effective_coordination_number": 3.95, "oxygen_bond_angstrom": 1.77, "share_of_its_oxygens_on_Si": 0.0, "share_of_its_oxygens_on_Hf": 0.75}, "Nb": {"effective_coordination_number": 4.69, "oxygen_bond_angstrom": 1.913, "share_of_its_oxygens_on_Si": 0.35, "share_of_its_oxygens_on_Hf": 0.46}}, "Si_O_Si_bridges": 43, "oxygens_on_one_Si": 10, "O_O_bonds": 0}, "structure_from_the_learned_potentials": {"cell_angstrom": [10.5, 10.5, 29.0], "elements": "O O Si O O O O Si Si O O Si O O O Si O O Si Si Si O O Si O O O Si O O Si Si O O O O O Si Si O O O Si Si O O Si O O Si O O O O O O O O O Si O Si Si O O O O Si Si O O Si Hf O O O Hf Hf O O O Hf O Hf O Hf Hf O O Hf Hf O O O O Hf O O O O Hf Hf O Hf Hf O O O O O O O O O Hf Hf Hf Hf O O O O O Hf O O Hf O O O O Hf O O O Hf Hf O O O Hf O O O O Nb O O O O O O O O Al Nb Nb O O Nb Nb O O O O O O Nb O Al", "tags": "10001011101011000110110111110011001110110101000100010101111001010000100011221212111121222222212221121212211211221112122212211111111212221122122111111111111111111111111111", "positions_angstrom": [[9.478, 2.339, 10.562], [0.514, 7.755, 7.801], [7.578, 5.099, 5.839], [5.448, 2.96, 7.193], [9.964, 10.332, 11.092], [6.96, 9.418, 5.622], [0.612, 6.94, 11.442], [8.666, 3.546, 11.295], [2.731, 0.436, 9.355], [1.35, 4.02, 5.255], [10.028, 8.82, 13.507], [0.034, 3.964, 6.239], [1.295, 1.148, 9.73], [5.634, 8.297, 11.48], [3.249, 5.728, 5.485], [6.077, 6.374, 8.093], [7.47, 6.648, 5.265], [9.683, 6.403, 9.302], [10.166, 1.013, 9.937], [3.808, 7.034, 6.249], [5.492, 1.156, 11.981], [7.256, 3.786, 10.507], [5.039, 7.69, 5.42], [5.544, 10.494, 14.544], [2.585, 5.107, 11.782], [7.491, 9.165, 9.836], [5.93, 0.674, 10.494], [5.851, 4.6, 10.36], [6.71, 7.757, 7.526], [0.316, 5.029, 7.431], [6.262, 10.089, 9.308], [4.27, 8.744, 10.613], [4.504, 6.445, 7.623], [2.979, 3.756, 7.326], [6.693, 1.911, 12.715], [3.372, 10.169, 10.686], [8.999, 3.036, 15.51], [4.164, 3.02, 8.15], [9.641, 6.407, 10.908], [9.398, 0.821, 13.518], [4.05, 3.232, 5.002], [1.848, 5.959, 9.363], [5.555, 2.891, 5.587], [9.342, 9.996, 12.568], [9.461, 0.794, 8.433], [3.743, 1.508, 8.559], [9.966, 0.881, 6.904], [4.98, 9.072, 9.162], [0.534, 10.145, 6.591], [2.902, 4.169, 5.735], [2.411, 9.718, 8.33], [6.15, 6.054, 9.658], [6.595, 4.036, 5.075], [4.192, 2.202, 11.903], [0.008, 2.388, 6.627], [5.14, 10.399, 12.974], [1.068, 4.826, 16.416], [5.213, 4.889, 11.794], [3.208, 7.565, 10.872], [0.559, 6.25, 8.442], [9.084, 4.483, 5.673], [7.26, 8.451, 11.28], [1.488, 8.949, 7.245], [4.718, 3.826, 9.457], [8.576, 0.774, 6.093], [6.12, 1.372, 5.412], [6.996, 5.216, 7.374], [7.029, 0.372, 6.348], [2.086, 6.385, 10.928], [2.605, 8.134, 6.359], [6.599, 0.377, 7.972], [6.583, 7.89, 5.902], [1.461, 2.06, 18.771], [9.909, 6.231, 17.973], [6.446, 5.557, 23.99], [1.527, 0.309, 22.184], [4.196, 3.869, 19.883], [2.638, 9.056, 22.466], [5.509, 3.97, 18.323], [9.304, 3.807, 21.985], [2.5, 9.568, 16.366], [1.384, 5.465, 18.537], [9.597, 6.124, 15.112], [9.397, 3.762, 19.904], [4.004, 2.059, 23.954], [9.464, 4.656, 16.617], [0.052, 0.305, 23.571], [4.057, 0.309, 21.99], [9.253, 2.058, 23.945], [2.641, 2.058, 22.474], [7.888, 5.556, 22.462], [9.251, 5.561, 23.941], [6.448, 9.052, 23.99], [2.864, 2.013, 20.338], [1.195, 2.057, 23.998], [5.303, 0.303, 23.575], [4.055, 3.806, 21.99], [0.093, 8.784, 19.475], [0.101, 2.031, 20.242], [6.774, 3.804, 22.183], [4.022, 7.346, 19.753], [5.302, 7.304, 23.568], [2.195, 7.448, 18.332], [5.302, 3.805, 23.576], [7.89, 2.056, 22.468], [0.084, 3.602, 18.246], [5.125, 7.004, 17.945], [1.525, 3.807, 22.184], [5.411, 9.143, 19.649], [4.909, 0.799, 17.819], [9.302, 7.305, 21.979], [6.774, 0.305, 22.18], [0.17, 5.498, 20.174], [3.816, 4.295, 16.36], [6.651, 2.159, 18.309], [0.05, 3.806, 23.573], [6.004, 7.474, 16.152], [2.638, 5.558, 22.468], [1.194, 5.559, 23.992], [9.306, 0.31, 21.983], [7.026, 0.541, 14.863], [4.052, 7.304, 21.984], [6.447, 2.053, 23.994], [4.166, 0.3, 19.876], [8.079, 3.867, 18.294], [8.098, 2.075, 20.204], [9.333, 0.386, 19.805], [5.378, 2.043, 19.942], [2.559, 0.232, 18.529], [2.998, 9.049, 20.379], [7.643, 0.224, 18.483], [0.049, 7.306, 23.565], [8.24, 9.107, 20.402], [1.521, 7.307, 22.173], [4.004, 9.054, 23.94], [7.888, 9.055, 22.46], [6.72, 5.619, 18.693], [6.477, 2.746, 16.323], [6.772, 7.306, 22.173], [1.196, 9.053, 23.99], [9.378, 7.161, 19.779], [9.254, 9.057, 23.936], [4.003, 5.559, 23.945], [9.581, 4.862, 11.293], [7.106, 5.558, 16.604], [9.563, 7.934, 15.151], [7.804, 9.502, 12.403], [8.085, 5.524, 20.294], [5.198, 3.754, 14.07], [0.139, 0.447, 18.213], [2.535, 3.583, 14.058], [5.215, 9.21, 15.474], [8.307, 7.197, 11.429], [0.094, 8.648, 16.588], [7.053, 9.144, 19.092], [8.093, 2.023, 14.155], [1.274, 9.172, 17.977], [2.192, 2.06, 16.606], [5.324, 5.689, 20.16], [3.807, 3.872, 12.696], [3.469, 0.621, 16.568], [8.585, 3.354, 12.899], [7.638, 7.559, 18.544], [5.245, 6.207, 15.0], [2.837, 5.675, 20.216], [2.601, 3.803, 18.614], [4.403, 1.1, 15.048], [5.532, 4.351, 15.788], [7.837, 8.235, 15.552], [2.272, 3.722, 15.777]]}, "structure_after_r2SCAN": {"cell_angstrom": [10.5, 10.5, 29.0], "elements": "O O Si O O O O Si Si O O Si O O O Si O O Si Si Si O O Si O O O Si O O Si Si O O O O O Si Si O O O Si Si O O Si O O Si O O O O O O O O O Si O Si Si O O O O Si Si O O Si Hf O O O Hf Hf O O O Hf O Hf O Hf Hf O O Hf Hf O O O O Hf O O O O Hf Hf O Hf Hf O O O O O O O O O Hf Hf Hf Hf O O O O O Hf O O Hf O O O O Hf O O O Hf Hf O O O Hf O O O O Nb O O O O O O O O Al Nb Nb O O Nb Nb O O O O O O Nb O Al", "tags": "10001011101011000110110111110011001110110101000100010101111001010000100011221212111121222222212221121212211211221112122212211111111212221122122111111111111111111111111111", "positions_angstrom": [[9.538, 2.507, 10.414], [0.514, 7.755, 7.801], [7.578, 5.099, 5.839], [5.448, 2.96, 7.193], [9.898, 10.513, 11.142], [6.96, 9.418, 5.622], [0.584, 7.076, 11.386], [8.686, 3.643, 11.204], [2.716, 0.452, 9.338], [1.35, 4.02, 5.255], [9.949, 8.922, 13.489], [0.034, 3.964, 6.239], [1.29, 1.175, 9.709], [5.604, 8.378, 11.502], [3.249, 5.728, 5.485], [6.077, 6.374, 8.093], [7.47, 6.648, 5.265], [9.669, 6.402, 9.285], [10.162, 1.1, 9.913], [3.808, 7.034, 6.249], [5.344, 1.266, 11.949], [7.253, 3.862, 10.47], [5.039, 7.69, 5.42], [5.285, 10.715, 14.559], [2.502, 5.212, 11.766], [7.463, 9.26, 9.858], [5.856, 0.755, 10.491], [5.817, 4.627, 10.357], [6.71, 7.757, 7.526], [0.316, 5.029, 7.431], [6.222, 10.155, 9.325], [4.251, 8.804, 10.618], [4.504, 6.445, 7.623], [2.979, 3.756, 7.326], [6.524, 2.072, 12.672], [3.345, 10.215, 10.687], [8.574, 3.304, 15.46], [4.164, 3.02, 8.15], [9.615, 6.51, 10.887], [9.247, 0.883, 13.635], [4.05, 3.232, 5.002], [1.849, 5.996, 9.357], [5.555, 2.891, 5.587], [9.262, 10.128, 12.596], [9.461, 0.794, 8.433], [3.743, 1.508, 8.559], [9.966, 0.881, 6.904], [4.964, 9.114, 9.171], [0.534, 10.145, 6.591], [2.902, 4.169, 5.735], [2.411, 9.718, 8.33], [6.117, 6.086, 9.666], [6.595, 4.036, 5.075], [4.023, 2.27, 11.869], [0.008, 2.388, 6.627], [5.0, 10.531, 12.972], [0.684, 5.099, 16.338], [5.144, 4.881, 11.782], [3.192, 7.629, 10.87], [0.559, 6.25, 8.442], [9.084, 4.483, 5.673], [7.228, 8.545, 11.293], [1.488, 8.949, 7.245], [4.711, 3.833, 9.448], [8.576, 0.774, 6.093], [6.12, 1.372, 5.412], [6.996, 5.216, 7.374], [7.029, 0.372, 6.348], [2.047, 6.487, 10.901], [2.605, 8.134, 6.359], [6.599, 0.377, 7.972], [6.583, 7.89, 5.902], [1.006, 2.376, 18.672], [9.475, 6.548, 17.871], [5.965, 5.88, 23.912], [1.046, 0.632, 22.106], [3.721, 4.19, 19.821], [2.157, 9.379, 22.388], [5.065, 4.292, 18.304], [8.822, 4.13, 21.908], [2.155, 9.86, 16.345], [0.954, 5.776, 18.417], [9.25, 6.32, 15.021], [8.97, 4.08, 19.842], [3.522, 2.382, 23.876], [9.003, 4.925, 16.562], [-0.43, 0.629, 23.493], [3.576, 0.633, 21.912], [8.771, 2.382, 23.868], [2.16, 2.382, 22.397], [7.407, 5.879, 22.384], [8.77, 5.885, 23.864], [5.966, 9.375, 23.913], [2.386, 2.335, 20.26], [0.714, 2.38, 23.92], [4.821, 0.626, 23.497], [3.573, 4.129, 21.913], [-0.338, 9.094, 19.438], [-0.357, 2.342, 20.151], [6.292, 4.127, 22.105], [3.575, 7.655, 19.665], [4.82, 7.627, 23.49], [1.794, 7.734, 18.274], [4.82, 4.128, 23.498], [7.408, 2.379, 22.39], [-0.364, 3.912, 18.16], [4.728, 7.271, 17.877], [1.043, 4.13, 22.107], [4.95, 9.451, 19.575], [4.472, 1.124, 17.791], [8.82, 7.629, 21.901], [6.293, 0.628, 22.103], [-0.278, 5.816, 20.068], [3.433, 4.579, 16.28], [6.219, 2.457, 18.333], [-0.432, 4.13, 23.496], [5.746, 7.709, 16.127], [2.157, 5.882, 22.39], [0.712, 5.882, 23.914], [8.824, 0.634, 21.905], [6.746, 0.813, 14.899], [3.571, 7.627, 21.906], [5.965, 2.376, 23.916], [3.708, 0.621, 19.808], [7.639, 4.161, 18.288], [7.641, 2.377, 20.151], [8.888, 0.682, 19.73], [4.909, 2.362, 19.934], [2.126, 0.574, 18.452], [2.514, 9.369, 20.276], [7.205, 0.526, 18.43], [-0.432, 7.629, 23.488], [7.776, 9.407, 20.32], [1.039, 7.63, 22.096], [3.523, 9.378, 23.863], [7.407, 9.378, 22.382], [6.268, 5.911, 18.676], [6.052, 3.013, 16.394], [6.291, 7.629, 22.095], [0.714, 9.376, 23.913], [8.939, 7.479, 19.681], [8.772, 9.38, 23.858], [3.521, 5.882, 23.868], [9.553, 4.985, 11.35], [6.801, 5.804, 16.585], [9.306, 8.122, 15.106], [7.733, 9.615, 12.412], [7.636, 5.863, 20.234], [4.978, 3.914, 14.088], [-0.295, 0.733, 18.147], [2.308, 3.737, 13.986], [4.968, 9.447, 15.504], [8.29, 7.307, 11.41], [-0.224, 8.893, 16.576], [6.592, 9.45, 19.011], [7.911, 2.148, 14.082], [0.892, 9.49, 17.963], [1.78, 2.356, 16.507], [4.867, 6.016, 20.132], [3.657, 3.952, 12.673], [3.076, 0.938, 16.488], [8.59, 3.309, 12.777], [7.191, 7.879, 18.428], [4.948, 6.452, 14.984], [2.381, 5.978, 20.137], [2.159, 4.111, 18.529], [4.086, 1.292, 14.978], [5.177, 4.601, 15.79], [7.577, 8.474, 15.43], [1.898, 4.01, 15.671]]}, "run_times": ["melt and quench of 2 cells with the learned potential PET-MAD, 64 runs (170 atoms): 2,141 to 6,332 s each on 4 vCPUs (AMD EPYC, Intel Xeon).", "r²SCAN relaxation, 128 runs (170 atoms): 119 to 1,205 s each on 16 vCPUs (AMD EPYC, Intel Xeon).", "HSE06 single point, 4 runs (170 atoms): 407 to 812 s each on 16 vCPUs (AMD EPYC)."]}